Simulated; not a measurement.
{"formula": "C4H6DyFO6", "space_group": "C2/m", "property": "surface energy and band edges", "of": {"face": "(1 1 -1)", "termination": "half a plane of H4O2, with H at 0.50 Å beneath it as cut"}, "method": {"name": "r²SCAN+rVV10 on a slab, with HSE06 for the band edges that are marked so", "program": "our DFT code", "known_error": "In our tests on ten faces, ionisation energies were on average 0.4 eV off in HSE06 and 0.8 in r²SCAN, and up to 1.1 and 1.7 too low (MgO), and seven faces' affinities 0.3 and 0.4 eV off on average, and up to 0.9 and 1.2; the surface energy is untested."}, "notes": ["The band edges are the crystal's own, and leave out the face's states in the gap.", "Layers, chains or molecules can stay where the learned potential left them, with forces under the limit, so the outer atoms' moves are unsure.", "The cut leaves half of one plane on each side, and a face that ends in a whole plane can have very different values.", "The cut breaks 3.6 Dy–O (2.34 Å) and 3.6 H–O (0.98 Å) bonds per nm², for the two new faces together.", "The band edges leave out the 4f levels of Dy, which may really lie in the gap and set the ionisation energy or the affinity.", "The slab is bare and stoichiometric. A learned potential (PET-OMat) chose its cut and starting positions, from which r²SCAN+rVV10 relaxed it, with its middle held. A reconstruction may have been missed.", "The remaining notes are on the crystal's structure and ground state.", "Dy is calculated as trivalent, with its 4f electrons held in the core, so their moment and levels are left out. Its PAW file is pslibrary's, regenerated with an added f projector that was set by agreement with VASP.", "The gap in r²SCAN+rVV10 is usually too narrow, but the 4f levels that are left out, above all Pr's and Tb's, can really lie inside a wide gap, and make the real one narrower still."], "caution": "Some of these results are doubtful; see the notes after them.", "values": {"surface_energy_J_per_m2": 0.41, "ionisation_energy_eV": 7.14, "electron_affinity_eV": 1.86, "ionisation_energy_hse06_eV": 7.99, "electron_affinity_hse06_eV": 1.39, "gap_at_face_eV": 4.92, "filled_surface_states_above_valence_top_eV": 0.35, "tensile_surface_stress_averaged_over_directions_N_per_m": 0.7, "outer_atoms_move_out_from_slab_middle_A": {"O": -0.11, "H": {"least": -0.04, "greatest": 0.15}}}, "structure": {"cell": {"a": 9.018, "b": 9.714, "c": 8.809, "beta": 119.22}, "sites": [["Dy", "4i", 0.1003, 0, 0.2358], ["H", "8j", 0.0504, 0.3906, 0.242], ["H", "8j", 0.1223, 0.3359, 0.9596], ["H", "8j", 0.1698, 0.078, 0.5835], ["C", "8j", 0.0872, 0.3752, 0.8301], ["C", "8j", 0.1324, 0.2707, 0.7319], ["O", "4i", 0.2067, 0, 0.5399], ["O", "4i", 0.3257, 0, 0.1594], ["O", "8j", 0.079, 0.1492, 0.7211], ["O", "8j", 0.2206, 0.3088, 0.6652], ["F", "4g", 0, 0.1312, 0]], "relaxed_in": "r²SCAN+rVV10", "starting_structure": "a measured one from the Crystallography Open Database", "slab": {"atoms": 108, "thickness_A": 18.1, "surface_cell": {"a": 6.63, "b": 9.1, "gamma": 112.1}}}, "ground_state": {"method": "r²SCAN+rVV10", "program": "our DFT code", "energy_above_hull_meV_per_atom": 127, "magnetic_order_without_4f_moments": "none"}, "notes_on_the_results": {"notes": ["Relaxing forms new H–O bonds of 0.96 Å in place of severed ones.", "It moves H atoms by up to 3.9 Å, so the values are of a face that has rearranged, and may no longer end as it was cut.", "Another cut of this face gives 0.41 J/m².", "The remaining notes are on the crystal's structure and ground state.", "Its volume ends 6% smaller than in the measured structure from which it began. The calculation leaves out thermal and zero-point expansion."]}, "run_times": {"this_property": ["The learned potential PET-OMat, first guess at the structure, which DFT may not use (36 atoms): 16 s on 4 vCPUs (AMD EPYC).", "The learned potential PET-OMat, screening and relaxations of candidate slabs, 4 runs: from 5.5 min (at most 128 atoms, 1 face) to 24 min (at most 128 atoms, 10 faces) on 16 vCPUs (AMD EPYC), summing to 46 min.", "Our DFT code, r²SCAN+rVV10 relaxation in a fixed cell, 12 runs (cell with vacuum): from 35 s (72 atoms, 9 k-points, 9 steps) to 68 s (108 atoms, 6 k-points, 13 steps) on 16 vCPUs (AMD EPYC), summing to 9.7 min.", "Our DFT code, r²SCAN+rVV10 single point, 19 runs: from 5 s (36 atoms, 48 k-points) to 40 s (108 atoms, 16 k-points, cell with vacuum) on 16 vCPUs (AMD EPYC), summing to 7.0 min.", "Our DFT code, r²SCAN+rVV10 single point (36 atoms, 4×4×4 k-mesh): 8 s on 16 vCPUs (AMD EPYC).", "Our DFT code, r²SCAN+rVV10 single point with band energies, 7 runs: from 6 s (36 atoms, 30 k-points, bands at 1 k-point) to 63 s (108 atoms, 12 k-points, bands at 17 k-points, cell with vacuum) on 16 vCPUs (AMD EPYC), summing to 5.4 min.", "Our DFT code, r²SCAN+rVV10 single point with band energies (36 atoms, 18 k-points, bands at 1 k-point): 14 s on 4 vCPUs (AMD EPYC).", "Our DFT code, HSE06 single point with band energies (36 atoms, 18 k-points, bands at 2 k-points): 70 s on 16 vCPUs (AMD EPYC).", "Our DFT code, HSE06 single point, 5 runs (72 atoms, 4 k-points, cell with vacuum): 8.3 to 13 min each on 16 vCPUs (AMD EPYC), summing to 54 min.", "Together these used 33 vCPU-hours.", "These runs were for 6 cuts of its faces together."]}}